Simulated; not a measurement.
{"property": "core-level binding energies and their shifts (XPS)", "surface": "α-cristobalite SiO₂(101) with 4.9 single silanols per nm²", "species": "What this step leaves on the surface.", "step": "Hydrogen abstraction by a radical, on α-cristobalite SiO₂(101) with 4.9 single silanols per nm²: first AlMe₂(OiPr) monomer binds at O–H and loses Me as CH₄; and in this step the radical H takes a hydrogen from the grafted group's OiPr", "equation": "O–AlMe(OiPr)* + H → O–AlMe(OCMe₂)* + H₂", "notation": "A star marks what is bound to the surface. The atoms before a grafted atom count the surface's hydrogens that its ligands have taken, and it may be bonded to more. Me is methyl and OiPr is isopropoxo.", "molecules": ["AlMe₂(OiPr), isopropoxodimethylaluminium (DMAI)", "H, hydrogen atom"], "structure_from": "r²SCAN+rVV10 in our DFT code relaxed it, after a search with a learned potential. In that functional the step's energy is -0.56 eV, where a negative one is downhill. That doesn't show that the step occurs, and the product may have lower forms.", "series": ["Core levels after a step on several surfaces: first AlMe₂(OiPr) monomer binds at X–H and loses Me as CH₄; and in this step the radical H takes a hydrogen from the grafted group's OiPr, changing the surface", "Core levels after a step on α-cristobalite SiO₂(101) with 4.9 single silanols per nm²: first AlMe₂(OiPr) monomer binds at O–H and loses Me as CH₄; and in this step the radical H takes a hydrogen from the grafted group's L, changing which ligand L reacts", "Core levels after a step on α-cristobalite SiO₂(101) with 4.9 single silanols per nm²: first AlMe₂(OiPr) monomer binds at O–H and loses Me as CH₄; and in this step the radical R takes a hydrogen from the grafted group's OiPr, changing the radical R"], "slab": "The slab was cut from the bulk crystal, with two sheets of tetrahedra. Its lowest layers are held at the bulk's places, and their cut bonds are capped with H. Its top was annealed with the learned potential PET-MAD-S 1.6, and r²SCAN+rVV10 then chose among several forms. Here its cell has 65 O, 32 Si, 24 H, Al and 4 C in all, on 1.63 nm², which makes 0.61 of the added species per nm².", "definition": "A binding energy is the energy that takes one electron out of that atom's core shell, with the other electrons relaxed and the nuclei held, as in the main line of an X-ray photoelectron spectrum (XPS). It counts from the clean face's vacuum level, with the substrate's own lines held where they are on the clean face, as spectra are aligned in practice. A measured spectrum counts from the sample's Fermi level, and so lies several eV lower, so it's the distances between the lines here, the substrate's included, that compare with one. A shift is this line less the other, so that a positive one is a higher binding energy. Its initial-state part is the change in the depth of the shell's Kohn–Sham level without a hole, and its final-state part is the rest, which is negative where the hole is better screened. Satellites, multiplets and vibrations are left out.", "method": "Plane-wave PAW DFT in VASP 6.6.1, in r²SCAN, HSE06 and PBEsol, all on that one structure, with a cutoff of 450 eV, real-space projectors, Gaussian smearing of 0.05 eV, the Γ point, and the Coulomb kernel cut off across the vacuum. The PAW files are O, Si_GW, H, Al_GW and C. Each energy is the difference of two self-consistent total energies, with and without the hole (ΔSCF). The hole is spherical and has no spin, and the rest of the core is frozen. The runs are spin-polarised, with the total moment held at 1 μB. The electron leaves the slab. Our own classical correction turns the thin slab, with a hole in every cell, into a thick solid with one hole. It treats the hole as a charge in a layered dielectric (after Komsa and Pasquarello, Phys. Rev. Lett. 110, 095505, 2013), whose permittivity is the slab's own answer to a field in r²SCAN. With a hole the bands' fillings are held, with few or no empty bands, so VASP's warnings of too few bands and of their order are expected. The energy is minimised until a step gains under 3 meV, or for at most 21 steps (twice, if those still gain over 30), in PBEsol from the ground state's orbitals, and then in each other functional from the last one's. That aims at the state which grows out of the ground state, though where the hole pulls an empty level down, electrons can drift into it. Charges are Bader's, from critic2, and count the hole's own. They're only a rough guide to a shift, since a hole makes its atom's basin swell, and the border between two atoms of one element moves easily. So a species' gain of Bader electrons overstates what the hole draws from the slab, most of all where its atom is bonded to the surface. A bond here is a distance within about 0.4 Å of the sum of two covalent radii. For H that is 0.3 Å, so a line's fragment may be named without an H that bridges to the surface.", "scale": "The calculation gives only differences, so each functional is made to match one measured line of each element, which no shift depends on: Al 2p3/2 at 72.7 eV from the Fermi level in aluminium (as given by Preobrajenski et al., 2021), with HSE06 made to match r²SCAN on AlCl3 gas instead; O 1s at 539.9 eV in H2O gas (as given by Ozaki et al., 2016); C 1s at 290.84 eV in CH4 gas (as given by Wang and Chong, 2025); Si 2p3/2 at 107.1 eV in SiH4 gas (our estimate from the 107.3 eV that Ozaki et al., 2016 give for Si 2p, which we take for the doublet's centre). ", "known_errors": "Our lab check was on OH, water and small molecules on oxides, half of them on TiO₂. r²SCAN missed 14 measured shifts between two lines of one element in one sample by 0.30 eV on average, or 11% of their mean size (HSE06 by 0.31 eV and PBEsol by 0.29 eV), and by 1.1 at most, and had the right sign in 14 of the 14 of 0.2 eV or more. It missed 4 distances between lines of unlike elements by 0.34 eV on average, or 0.16% (HSE06 by 0.26 eV and PBEsol by 0.53 eV), and by 0.5 at most. That met our own marks. It had no case like this one, with such a species on this sort of substrate, so these values' errors may be larger. The scale of Al is set in a metallic crystal, and carries over to other materials less well. On such scales r²SCAN's binding energies of gases were off from measurements by -0.1 to +0.1 eV for Sn, -1.2 to -0.3 eV for Ti, -1.1 to -0.3 eV for Cr, +0.3 to +0.4 eV for Fe and +0.2 to +0.9 eV for Co (at most 0.3%), and no other element was tested. A distance between such a line and another element's has that error too, and shifts between like compounds should be surer. On the molecules by which we chose the PAW files, r²SCAN's shifts differed on average from those of all-electron PySCF, whose whole core relaxes, by 0.15 eV for Al (6%; 6 molecules; 0.09 eV in the final-state part alone), 0.03 eV for O (2%; 8 molecules; 0.05 eV in the final-state part alone), 0.05 eV for C (1%; 10 molecules; 0.03 eV in the final-state part alone) and 0.18 eV for Si (7%; 6 molecules; 0.11 eV in the final-state part alone). In tests on a few insulators and semiconductors, a line moved by 0.03 eV on average and 0.16 at most with the holes twice as far apart, at the same coverage (21 holes, in PBEsol); by 0.03 eV on average and 0.10 at most with a thicker slab (9 holes, in PBEsol); by 0.01 eV on average and 0.08 at most with a finer k-mesh (15 holes, in PBEsol); by 0.03 eV on average and 0.13 at most with a cutoff of 600 eV and exact projectors (9 holes, in r²SCAN). Between our thin slabs of one compound, the distance of the substrate's own lines from each other varies by up to about 0.4 eV (0.7 in SrTiO₃). No shift of a surface species from a free molecule was checked against measurements, and such a one also has the error of the face's vacuum level. The lines are for this coverage, and include the field of the species in the other cells. In three PBEsol tests outside metals, a quarter of the coverage moved a line by 0.14 to 0.37 eV, or 14 to 27% of the species' change to the vacuum level. A line also depends on its structure: bonds 0.02 Å shorter moved one molecule's Hf 4f by 0.22 eV.", "substrate": {"about": "Its own lines are of a hole on one atom near the clean slab's middle, which is only 4 Å under its outermost atoms, moved by their initial-state shifts to the mean of that element's atoms there.", "binding_energy_eV": {"Si 2p3/2": {"r²SCAN": 108.64, "HSE06": 108.69, "PBEsol": 108.4}, "O 1s": {"r²SCAN": 537.97, "HSE06": 537.95, "PBEsol": 537.94}}, "electronic_permittivity_in_the_slab's_middle_in_r²SCAN": 2.2, "change_of_the_vacuum_level_from_the_clean_face's_in_r²SCAN_eV": -0.08}, "lines": [{"line": "Al 2p3/2", "atom": "Al1", "which_is": "Al in C4H9AlO, bonded to O and C, and to 2 O of the surface", "atoms_like_it_with_itself": 1, "bond_lengths_ang": {"O": [1.75], "C": [1.94], "surface O": [1.73, 1.97]}, "height_over_the_clean_face's_outermost_heavy_atom_ang": 0.9, "binding_energy_eV": {"r²SCAN": 79.53, "HSE06": 79.51, "PBEsol": 79.39}, "shifts": [{"from": "free AlMe2(OiPr)'s Al bonded to O and 2 C", "eV": {"r²SCAN": 0.09, "HSE06": 0.08, "PBEsol": 0.02}, "initial-state_part_in_r²SCAN_eV": 0.68, "final-state_part_in_r²SCAN_eV": -0.59}], "in_r²SCAN": {"bader_charge_without_and_with_the_hole_e": [2.42, 2.75], "species'_gain_of_bader_electrons_with_the_hole": 0.24, "correction_for_the_hole's_images_already_included_eV": 2.19}}, {"line": "O 1s", "atom": "O2", "which_is": "O in C4H9AlO, bonded to C and Al", "atoms_like_it_with_itself": 1, "bond_lengths_ang": {"C": [1.38], "Al": [1.75]}, "hydrogen_bonds": ["accepted from O, 1.64 Å from the H"], "height_over_the_clean_face's_outermost_heavy_atom_ang": 1.2, "binding_energy_eV": {"r²SCAN": 537.07, "HSE06": 537.04, "PBEsol": 537.19}, "shifts": [{"from": "the substrate's own line", "eV": {"r²SCAN": -0.91, "HSE06": -0.91, "PBEsol": -0.75}, "initial-state_part_in_r²SCAN_eV": -0.7, "final-state_part_in_r²SCAN_eV": -0.21}, {"from": "free AlMe2(OiPr)'s O bonded to C and Al", "eV": {"r²SCAN": 0.27, "HSE06": 0.29, "PBEsol": 0.27}, "initial-state_part_in_r²SCAN_eV": 0.88, "final-state_part_in_r²SCAN_eV": -0.61}], "in_r²SCAN": {"bader_charge_without_and_with_the_hole_e": [-1.39, -0.79], "species'_gain_of_bader_electrons_with_the_hole": 0.12, "correction_for_the_hole's_images_already_included_eV": 2.23}}, {"line": "C 1s", "atom": "C3", "which_is": "C in C4H9AlO, bonded to O and 2 C", "atoms_like_it_with_itself": 1, "bond_lengths_ang": {"O": [1.38], "C": [1.49, 1.49]}, "height_over_the_clean_face's_outermost_heavy_atom_ang": 2.0, "doubt": "The atom has a moment, so its measured line is split by the hole's spin, and this is only about the mean of those parts.", "binding_energy_eV": {"r²SCAN": 291.38, "HSE06": 291.44, "PBEsol": 291.33}, "shifts": [{"from": "free AlMe2(OiPr)'s C bonded to H, O and 2 C", "eV": {"r²SCAN": -0.52, "HSE06": -0.5, "PBEsol": -0.61}, "initial-state_part_in_r²SCAN_eV": -0.01, "final-state_part_in_r²SCAN_eV": -0.51}], "in_r²SCAN": {"bader_charge_without_and_with_the_hole_e": [0.51, -0.34], "species'_gain_of_bader_electrons_with_the_hole": 0.1, "moment_without_and_with_the_hole_muB": [0.45, 0.49], "correction_for_the_hole's_images_already_included_eV": 2.28}}, {"line": "C 1s", "atom": "C4", "which_is": "C in C4H9AlO, bonded to 3 H and Al", "atoms_like_it_with_itself": 1, "bond_lengths_ang": {"H": [1.09, 1.09, 1.09], "Al": [1.94]}, "height_over_the_clean_face's_outermost_heavy_atom_ang": 2.3, "binding_energy_eV": {"r²SCAN": 289.0, "HSE06": 289.04, "PBEsol": 289.09}, "shifts": [{"from": "free AlMe2(OiPr)'s C bonded to 3 H and Al", "eV": {"r²SCAN": -0.58, "HSE06": -0.57, "PBEsol": -0.59}, "initial-state_part_in_r²SCAN_eV": -0.04, "final-state_part_in_r²SCAN_eV": -0.54}], "in_r²SCAN": {"bader_charge_without_and_with_the_hole_e": [-0.75, -1.38], "species'_gain_of_bader_electrons_with_the_hole": 0.09, "correction_for_the_hole's_images_already_included_eV": 2.29}}, {"line": "C 1s", "atom": "C5", "which_is": "C in C4H9AlO, bonded to 3 H and C", "atoms_like_it_with_itself": 2, "bond_lengths_ang": {"H": [1.09, 1.09, 1.1], "C": [1.49]}, "height_over_the_clean_face's_outermost_heavy_atom_ang": 1.4, "binding_energy_eV": {"r²SCAN": 289.97, "HSE06": 289.98, "PBEsol": 289.94}, "shifts": [{"from": "free AlMe2(OiPr)'s C bonded to 3 H and C", "eV": {"r²SCAN": -0.33, "HSE06": -0.32, "PBEsol": -0.38}, "initial-state_part_in_r²SCAN_eV": 0.34, "final-state_part_in_r²SCAN_eV": -0.67}], "in_r²SCAN": {"bader_charge_without_and_with_the_hole_e": [0.01, -1.12], "species'_gain_of_bader_electrons_with_the_hole": 0.06, "correction_for_the_hole's_images_already_included_eV": 2.23}}, {"line": "O 1s", "atom": "O6", "which_is": "surface O bonded to H and Si, and to Al of the species", "atoms_like_it_with_itself": 1, "bond_lengths_ang": {"H": [0.97], "Si": [1.69], "species Al": [1.97]}, "height_over_the_clean_face's_outermost_heavy_atom_ang": -0.1, "binding_energy_eV": {"r²SCAN": 540.01, "HSE06": 540.0, "PBEsol": 539.87}, "shifts": [{"from": "the substrate's own line", "eV": {"r²SCAN": 2.04, "HSE06": 2.05, "PBEsol": 1.93}, "initial-state_part_in_r²SCAN_eV": 1.73, "final-state_part_in_r²SCAN_eV": 0.31}], "in_r²SCAN": {"bader_charge_without_and_with_the_hole_e": [-1.52, -0.93], "correction_for_the_hole's_images_already_included_eV": 2.08}}, {"line": "O 1s", "atom": "O7", "which_is": "surface O bonded to Si, and to Al of the species", "atoms_like_it_with_itself": 1, "bond_lengths_ang": {"Si": [1.59], "species Al": [1.73]}, "height_over_the_clean_face's_outermost_heavy_atom_ang": -0.3, "binding_energy_eV": {"r²SCAN": 536.75, "HSE06": 536.7, "PBEsol": 536.77}, "shifts": [{"from": "the substrate's own line", "eV": {"r²SCAN": -1.22, "HSE06": -1.25, "PBEsol": -1.17}, "initial-state_part_in_r²SCAN_eV": -1.13, "final-state_part_in_r²SCAN_eV": -0.09}], "in_r²SCAN": {"bader_charge_without_and_with_the_hole_e": [-1.62, -0.89], "correction_for_the_hole's_images_already_included_eV": 2.05}}], "agreement_of_the_functionals": {"shifts_whose_sign_they_agree_on": 7, "shifts_whose_sign_they_disagree_on": 0, "other_shifts_within_0.1_eV_of_zero_in_one_or_more": 1, "their_mean_span": "0.08 eV, or 11% of the shifts' mean size"}, "clean_face's_top_atoms'_binding_energies_in_r²SCAN_eV": ["O bonded to H and Si, 0.3 Å deep: 538.52", "O bonded to 2 Si, 1.3 Å deep: 538.13", "O bonded to 2 Si, 1.9 Å deep: 538.04", "O bonded to 2 Si, 2.9 Å deep: 537.98"], "structure": {"about": "In Å, with z along the outward normal. The atoms with lines are numbered, and the rest of the species and the slab's nearest atoms follow.", "cell_ang": [[12.857, 0.0, 0.0], [-2.052, 12.692, 0.0], [0.0, 0.0, 23.0]], "atoms": ["Al1 0.00 0.00 0.00", "O2 -0.10 1.71 0.35", "C3 0.81 2.36 1.15", "C4 0.31 -1.31 1.40", "C5 1.47 3.54 0.52", "O6 1.74 -0.09 -0.93", "O7 -1.23 -0.33 -1.17", "H 0.51 -2.30 0.99", "H -0.56 -1.41 2.05", "H 1.15 -1.04 2.04", "C 0.51 2.35 2.61", "H 1.35 2.72 3.19", "H 0.26 1.34 2.95", "H -0.36 2.99 2.83", "H 1.81 3.31 -0.49", "H 0.77 4.39 0.44", "H 2.32 3.88 1.12", "H 2.15 -0.96 -0.80", "Si -1.59 -0.92 -2.60", "H -1.25 2.65 -0.36", "Si 2.16 0.71 -2.36", "O 0.85 1.57 -2.67", "O -1.15 0.15 -3.75", "O 2.40 -0.45 -3.45", "O -0.78 -2.31 -2.84", "O -1.92 3.23 -0.81", "O -3.15 -1.32 -2.83", "O 3.45 1.65 -2.18", "O -0.30 4.91 -2.17", "O 2.23 5.04 -2.83", "O 2.34 -3.35 -1.21", "Si -0.36 1.56 -3.76", "H 3.23 -3.44 -0.84", "Si 3.78 5.41 -2.61", "Si -1.57 3.90 -2.23", "O 4.03 6.08 -1.14"]}, "run_times": ["the ground state of a slab in VASP, in PBEsol and then r²SCAN and then HSE06, with its answer to a field (126 atoms): 3,189 s on 16 vCPUs (AMD EPYC).", "a core hole of a slab in VASP, in PBEsol and then r²SCAN and then HSE06, 7 runs (126 atoms): 1,068 to 2,054 s each on 16 vCPUs (AMD EPYC, Intel Xeon)."]}